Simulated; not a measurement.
{"formula": "Ca3PdGa2", "space_group": "Pnma", "property": "Bader charges", "method": {"name": "r²SCAN, with Bader's analysis of the density", "program": "our DFT code", "known_error": "In our tests on over 100 crystals, our DFT code's and VASP's mean charges of an element differed by 0.01 e in the median, and by about 0.3 e at most, in perchlorates, where our DFT code's match a calculation with all the electrons."}, "notes": ["Sites are numbered by element in the order of the structure's list, and are given only where an element's atoms differ by 0.05 e or more.", "A Bader charge is not an oxidation state: in a salt it's usually smaller, and in an alloy it also counts how the atoms share the space.", "Our own script averages the atoms' charges, and gives any maximum of the density on a bond between two like atoms of a non-metal or metalloid to those atoms.", "Electrons between the atoms, as in an electride, count as an atom's unless the density has a maximum there."], "structure": {"cell": {"a": 12.046, "b": 4.372, "c": 11.85}, "sites": [["Ca", "4c", 0.0553, 0.25, 0.1188], ["Ca", "4c", 0.2118, 0.25, 0.8034], ["Ca", "4c", 0.3866, 0.25, 0.0579], ["Pd", "4c", 0.1219, 0.25, 0.369], ["Ga", "4c", 0.2944, 0.25, 0.4997], ["Ga", "4c", 0.4691, 0.25, 0.8041]], "relaxed_in": "r²SCAN", "starting_structure": "a calculated one from the Alexandria database"}, "values": {"mean_charges_e": {"Ca": 1.34, "Pd": -1.44, "Ga": -1.28}, "charges_of_unlike_sites_e": {"Ga1": -1.59, "Ga2": -0.98}, "mean_basin_volumes_Å3": {"Ca": 16.3, "Pd": 30.5, "Ga": 38.3}}, "ground_state": {"method": "r²SCAN", "program": "our DFT code", "energy_above_hull_meV_per_atom": 58, "magnetic_order": "none"}, "run_times": {"this_property": ["Our DFT code, r²SCAN single point with Bader charges (24 atoms, 144 k-points): 50 s on 16 vCPUs (Intel Xeon)."]}}